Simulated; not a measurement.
{"formula": "Sr2Ag3AuZn4", "space_group": "P-4m2", "property": "orbital make-up of the electronic states", "method": {"name": "r²SCAN, with Löwdin's projections of the states", "program": "our DFT code", "known_error": "In our tests on 61 crystals, our DFT code and VASP agreed within 0.05 eV on a centre and 1 point on a share nine times in ten, but another choice of orbitals often changes a share by 10 to 60% of itself, and typically moves a centre by 0.1 eV, or by 0.3 for an early metal's d and 0.7 for a metal's p."}, "notes": ["Our DFT code projects the states on free atoms' orbitals, made orthogonal by Löwdin's method, and our own script averages over energy, so counts and shares are approximate.", "A shell's centre is the mean energy of the middle 80% of its filled states, over all its element's atoms, and its marks are the means around their 10% and 90% points. Its count includes its share of the bonds, so a formally empty shell has one too.", "In our tests against measurement (in arXiv:1505.05245 and arXiv:2007.11150), r²SCAN put the d states of Zn and Cd 1.6 to 3.2 eV too high.", "Energies are from the Fermi level, and states are counted down to −12 eV, or −17 for Zn 3d. A shell may have gaps between its marks, so its centre is a mean and needn't be a level. Weight in a distant band can pull a mark far out, and the centre too.", "Densities of states are of both spins, and are converged to about 5%, except beside narrow peaks and in dips. Those at the Fermi level are averaged over about 0.1 eV, so beside a steep edge they take in its tail.", "The empty d shell of Sr is projected on for the shares, and not for the counts.", "The d shell of Sr is wide enough to take in part of the neighbours' states, so its weight at the Fermi level can be too high.", "These states are calculated without spin–orbit coupling, which would split Au 5d."], "caution": "Some of these results are doubtful; see the notes after them.", "structure": {"cell": {"a": 4.637, "c": 10.047}, "sites": [["Sr", "2g", 0, 0.5, 0.2456], ["Ag", "1a", 0, 0, 0], ["Ag", "2g", 0, 0.5, 0.6235], ["Au", "1b", 0.5, 0.5, 0], ["Zn", "1c", 0.5, 0.5, 0.5], ["Zn", "1d", 0, 0, 0.5], ["Zn", "2g", 0, 0.5, 0.8799]], "relaxed_in": "r²SCAN", "starting_structure": "a calculated one from the Alexandria database"}, "values": {"filled_shells": {"Ag 4d": {"electrons_per_atom": 9.9, "centre_eV": -5.19, "lower_mark_eV": -6.3, "upper_mark_eV": -4.5}, "Au 5d": {"electrons_per_atom": 9.8, "centre_eV": -4.75, "lower_mark_eV": -6.2, "upper_mark_eV": -3.9}, "Zn 3d": {"electrons_per_atom": 10.0, "centre_eV": -7.51, "lower_mark_eV": -7.7, "upper_mark_eV": -6.9}}, "states_at_the_fermi_level_per_eV_per_atom": 0.45, "mean_states_per_eV_per_atom_in_ranges_from_the_fermi_level": {"−1.5 to 0 eV": 0.33, "−0.3 to 0 eV": 0.45, "0 to 0.3 eV": 0.42, "0 to 1.5 eV": 0.45}, "shares_at_the_fermi_level_percent": {"Sr 4d": 30, "Ag 4d": 2, "Au 5d": 1, "the rest": 66}, "states_at_the_fermi_level_per_eV_per_atom_of_its_element": {"Sr 4d": 0.67, "Ag 4d": 0.037, "Au 5d": 0.066, "Zn 3d": 0.005}}, "ground_state": {"method": "r²SCAN", "program": "our DFT code", "energy_above_hull_meV_per_atom": 50, "magnetic_order": "none"}, "notes_on_the_results": {"notes": ["Within 1.5 eV of the Fermi level the density of states, per eV and atom and averaged over about 0.1 eV, is highest (0.53) at +0.65 eV. Within 1.5 eV of the Fermi level it is lowest (0.24) at −0.85 eV.", "The rest of the states lies in shells that aren't named, such as most elements' outer s, or in no orbital, as between the atoms. At the Fermi level it is so large that the named shells are a poor description. Most metals' empty p shells aren't projected on, so their neighbours' counts and shares take in part of that weight."]}, "run_times": {"this_property": ["Our DFT code, r²SCAN single point with density of states, 2 runs (10 atoms, 256 k-points, 1,372-point k-mesh for the density of states): 33 to 39 s each on 16 vCPUs (AMD EPYC).", "Of these, the runs added for the analysis of the shells (methods run: r²SCAN) used 8.8 vCPU-minutes.", "Of these, the runs added for the analysis of the Fermi level (methods run: r²SCAN) used 10 vCPU-minutes.", "A calculation may also rest on runs that weren't added for it."]}}